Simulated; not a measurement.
{"formula": "Ta2Nb2C3", "space_group": "C2/m", "property": "Bader charges", "method": {"name": "r²SCAN, with Bader's analysis of the density", "program": "our DFT code", "known_error": "In our tests on over 100 crystals, our DFT code's and VASP's mean charges of an element differed by 0.01 e in the median, and by about 0.3 e at most, in perchlorates, where our DFT code's match a calculation with all the electrons."}, "notes": ["Sites are numbered by element in the order of the structure's list, and are given only where an element's atoms differ by 0.05 e or more.", "A Bader charge is not an oxidation state: in a salt it's usually smaller, and in an alloy it also counts how the atoms share the space.", "Our own script averages the atoms' charges, and gives any maximum of the density on a bond between two like atoms of a non-metal or metalloid to those atoms.", "Electrons between the atoms, as in an electride, count as an atom's unless the density has a maximum there.", "The values leave out spin–orbit coupling."], "structure": {"cell": {"a": 10.385, "b": 3.136, "c": 5.44, "beta": 100.01}, "sites": [["Ta", "4i", 0.3739, 0, 0.1174], ["Nb", "4i", 0.1302, 0, 0.372], ["C", "2a", 0, 0, 0], ["C", "4i", 0.2521, 0, 0.7546]], "relaxed_in": "r²SCAN", "starting_structure": "a calculated one from the Alexandria database"}, "values": {"mean_charges_e": {"Ta": 1.66, "Nb": 1.27, "C": -1.95}, "charges_of_unlike_sites_e": {"C1": -2.03, "C2": -1.92}, "mean_basin_volumes_Å3": {"Ta": 12.7, "Nb": 14.0, "C": 11.3}}, "ground_state": {"method": "r²SCAN", "program": "our DFT code", "energy_above_hull_meV_per_atom": 8, "magnetic_order": "none"}, "run_times": {"this_property": ["Our DFT code, r²SCAN single point with Bader charges (7 atoms, 1,024 k-points): 34 s on 4 vCPUs (AMD EPYC)."]}}